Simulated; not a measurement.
{"formula": "Sr4MnFe3O12", "space_group": "Im-3m", "property": "magnetic ordering temperature, exchange couplings and magnons", "method": {"name": "r²SCAN linear response, with a classical Monte Carlo", "program": "The DFT code and UppASD 6.0.2"}, "notes": ["These values belong to the calculated collinear order, which may well not be the real one, and another order would have others.", "The spins are turned slightly, with all the electrons free to relax, and the energy is mapped on E = −Σ J e·e over pairs of unit vectors, so a positive J favours parallel spins.", "The response leaves out the U with which the crystal was relaxed.", "The model leaves out anisotropy, which can hold a collinear order against a small gain.", "The Curie–Weiss temperature is much rougher than an ordering temperature, and can have the wrong sign where couplings compete.", "A coupling's neighbours are the number of such pairs that an atom of its first site has, on average.", "An element's sites are numbered as they come in the structure.", "The remaining notes are on the crystal's structure and ground state.", "r²SCAN+U can choose the wrong magnetic order, or give one to a crystal that really has none."], "caution": "Some of these results are doubtful; see the notes after them.", "structure": {"cell": {"a": 7.687}, "sites": [["Sr", "8c", 0.25, 0.25, 0.25], ["Mn", "2a", 0, 0, 0], ["Fe", "6b", 0, 0.5, 0.5], ["O", "12d", 0.25, 0, 0.5], ["O", "12e", 0.2494, 0, 0]], "relaxed_in": "r²SCAN+U (U = 1.7 eV on Mn and 2.5 eV on Fe)", "starting_structure": "a calculated one from the Alexandria database"}, "values": {"curie_temperature_K": null, "mean_field_temperature_K": null, "curie_weiss_temperature_K": 524, "model_keeps_the_order": false, "magnon_bandwidth_meV": null, "mean_spins_with_what_they_induce_μB": {"Mn": 3.3, "Fe": 3.9}, "chief_couplings": [{"pair": "Mn–Fe", "distance_Å": 3.84, "neighbours": 6, "J_meV": 2.7}, {"pair": "Mn–Fe", "distance_Å": 5.44, "neighbours": 12, "J_meV": -2.9}, {"pair": "Fe–Fe", "distance_Å": 3.84, "neighbours": 4, "J_meV": 44.8}, {"pair": "Fe–Fe", "distance_Å": 5.44, "neighbours": 8, "J_meV": -2.2}, {"pair": "Fe–Fe", "distance_Å": 7.69, "neighbours": 2, "J_meV": 11.9}, {"pair": "Fe–Fe", "distance_Å": 7.69, "neighbours": 4, "J_meV": 1.4}, {"pair": "Fe–Fe", "distance_Å": 11.53, "neighbours": 4, "J_meV": -2.6}, {"pair": "Fe–Fe", "distance_Å": 11.53, "neighbours": 16, "J_meV": 0.0}, {"pair": "Mn–Mn", "distance_Å": 7.69, "neighbours": 6, "J_meV": 3.6}]}, "ground_state": {"method": "r²SCAN+U", "program": "dft", "energy_above_hull_meV_per_atom": 13, "magnetic_order": "ferromagnetic"}, "notes_on_the_results": {"notes": ["An oxide or a halide without a gap is often a false metal, whose couplings can be far from the real crystal's.", "In this calculation it is a metal. The moments on O1 (0.16 μB) and O2 (0.14 μB) count as induced, and not as spins. Induced moments are by Hirshfeld's partitioning.", "All of one atom's couplings add up to: Mn +2.84, Fe +167 meV. The model fades them out between 12 and 24 Å, and each sum is of the faded ones, though the chief couplings are given whole.", "Cooled in UppASD, the model ends in another collinear order, 9.1 meV per spin below this order. That gain is 12.6% of the cooled state's energy. In that state the Mn–Fe pairs at 3.84 Å that are parallel in this order have a mean cosine of −1.00, and the Mn–Fe pairs at 5.44 Å that are parallel in this order have a mean cosine of −1.00.", "In a classical Monte Carlo (UppASD) the cooled state orders at 413 K, against 673 K in mean field. Since that state isn't the collinear order that was calculated, neither of its temperatures is given as a value. Couplings from small turns may not hold so far from the calculated order, so they suggest only that turning some spins would lower it.", "The response is on a k-mesh of 512 points, with a smearing of 0.1 eV.", "A metal's distant couplings converge slowly. In our test on 142 metals of up to 16 atoms, by the force theorem, a k-mesh 1.5 times as fine, with the couplings faded out by 36 Å, changed the mean-field temperature by a median 1%. It changed those stiffnesses and magnon speeds that we would give as values by a median 3%, and one in ten by over 14%, and it reversed the order's stability against small turns in 9 of the metals.", "The remaining notes are on the crystal's structure and ground state.", "The crystal comes out as a metal with its U, which suits insulators: a U favours moments, and an order of charges or orbitals that would open a gap can be missed."]}, "run_times": {"this_property": ["r²SCAN single point (20 atoms, 4×4×4 k-mesh, spin-polarised, light settings): 16 s on 4 vCPUs (AMD EPYC).", "r²SCAN single point with exchange couplings (20 atoms, 8×8×8 k-mesh, spin-polarised): 12 min on 4 vCPUs (Intel Xeon).", "UppASD, classical Heisenberg Monte Carlo temperature scan with the model's ground state (4 spins and 2,040 couplings per cell, supercells of some thousands of spins): 8.8 min on 2 vCPUs (AMD EPYC).", "Together these used 66 vCPU-minutes."]}}